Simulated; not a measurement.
{"formula": "Bi2GeS4", "space_group": "R-3m", "property": "spin–orbit splittings at the band edges", "method": {"name": "r²SCAN with spin–orbit coupling", "program": "dft", "known_error": "In our tests on 11 semiconductors with no atom heavier than tellurium, r²SCAN's split-off energies were typically 5% under the measured ones (in Carrier and Wei, arXiv:cond-mat/0403409), while its gaps are usually too narrow, and its spin splittings have had only one test against measurement (Sakano et al., arXiv:1205.3005)."}, "notes": ["The bands, and so the gap, were made self-consistent with spin–orbit coupling, with no atom moved.", "The crystal has an inversion, which with time reversal keeps every level twofold, so no band's spins are split.", "Coordinates of k are in the reciprocal axes of the conventional cell.", "The remaining notes are on the crystal's structure and ground state.", "The ground state's two gaps alone don't show whether spin–orbit coupling has inverted the bands.", "Without spin–orbit coupling, the gap in r²SCAN+rVV10 of a compound of Pb, Bi or Po can be far wider than the real one, as it is in PbTe and Bi₂Te₃.", "With spin–orbit coupling a gap in r²SCAN+rVV10 is usually too narrow, unless the bands are inverted, so it needn't be nearer the real one than the gap without."], "caution": "Some of these results are doubtful; see the notes after them.", "structure": {"cell": {"a": 3.959, "c": 37.549}, "sites": [["Bi", "6c", 0, 0, 0.4238], ["Ge", "3a", 0, 0, 0], ["S", "6c", 0, 0, 0.1294], ["S", "6c", 0, 0, 0.2936]], "relaxed_in": "r²SCAN+rVV10", "starting_structure": "a calculated one, made by putting other elements into a structure from the Materials Project or the Crystallography Open Database and relaxing it with the learned potential PET-OMat"}, "values": {"r²SCAN_gap_without_the_coupling_eV": 0.96, "r²SCAN_gap_with_the_coupling_eV": 0.5, "valence_top_at": "near k = (0, 0.34, 1.35)", "conduction_bottom_at": "zone-boundary point k = (0, 0, 1.5)", "valence_spin_splitting_meV": 0, "valence_spin_splitting_coefficient_α_eV_Å": 0, "conduction_spin_splitting_meV": 0, "conduction_spin_splitting_coefficient_α_eV_Å": 0}, "ground_state": {"method": "r²SCAN+rVV10", "program": "dft", "energy_above_hull_meV_per_atom": 68, "magnetic_order": "none"}, "notes_on_the_results": {"notes": ["In so narrow a gap the coupling may have inverted the bands, which this calculation doesn't check.", "Without the coupling, neither edge is a threefold level that lies clear of the other bands, so no split-off energy is given.", "The remaining notes are on the crystal's structure and ground state.", "Another structure of this formula, one built by analogy with a form of PbBi₂S₄, in space group Pnma, lies 9 meV per atom below the crystal."]}, "run_times": {"this_property": ["r²SCAN single point, 2 runs (7 atoms): 4 s (64 k-points) and 9 s (256 k-points) on 4 vCPUs (Intel Xeon).", "r²SCAN single point with band energies, 3 runs (7 atoms, 64 k-points): from 3 s (bands at 14 k-points) to 6 s (bands at 49 k-points) on 4 vCPUs (AMD EPYC), summing to 14 s.", "r²SCAN+SOC single point with band energies (7 atoms, 64 k-points, with a search for the band edges): 45 s on 16 vCPUs (AMD EPYC).", "Together these used 14 vCPU-minutes."]}}